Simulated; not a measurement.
{"formula": "La6In5Ga", "space_group": "Cmmm", "property": "optical response and colour of a metal", "method": {"name": "r²SCAN", "program": "dft", "known_error": "In our tests on 21 metals, its reflectance near 633 nm missed the measured one by 4 percentage points in the median, but by 19 to 28 in copper, TiN and AuAl₂, and in an earlier test by 38 in VN."}, "notes": ["The spectrum is that of independent particles, without local fields or spin–orbit coupling. The free electrons' damping isn't calculated, but taken as 0.1 eV. The transitions between bands are smeared by 0.1 eV, and their lifetimes, which would smooth peaks and dips, are left out.", "A reflectance is a flat surface's at normal incidence, and the colour is that of its mirror reflection in daylight. They and ε are means over polarisations. The film is free-standing and has that mean ε, and the sunlight is AM1.5G. The sphere is far smaller than the wavelength, and a value for a range is a mean over photon energy. The dip is the lowest clear local minimum from 390 to 750 nm, and its place is only rough.", "r²SCAN misplaces the f levels of La, so the transitions from or to them are unreliable.", "The lowest plasmon is taken as the first energy at which ε₁ rises through zero with an ε₂ under 2, or under 5 if that zero is sharp. The strongest peak of energy loss can lie far higher. Over 8 eV ε₁ often grazes zero, so the plasmon can be many eV wide, and another zero could have counted. Its energy hasn't been tested against measurement."], "values": {"unscreened_plasma_energy_of_free_electrons_eV": 2.98, "least_unscreened_plasma_energy_over_polarisations_eV": 2.89, "polarisation_of_plasmon_and_onset": "none, as they are those of the mean ε", "lowest_plasmon_eV": 11.65, "interband_onset_eV": null, "reflectance_percent": {"450 nm": 58, "550 nm": 62, "633 nm": 57, "650 nm": 57}, "permittivity_at_633_nm": {"ε1": -2.1, "ε2": 22}, "dip_in_reflectance": {"wavelength_nm": 650, "reflectance_percent": 57}, "interband_ε2": {"0.5 eV": 15, "0.75 eV": 34, "1 eV": 54, "1.25 eV": 46, "1.5 eV": 35, "2 eV": 22, "3 eV": 9.5, "5 eV": 5.5}, "plasmonic_quality_−ε1/ε2_at_633_nm": 0.1, "colour_CIELAB": {"L*": 83, "a*": -5, "b*": 2, "C*": 5}, "sunlight_absorbed_by_an_opaque_piece_percent": 38, "daylight_through_a_10_nm_film_percent": 20, "width_of_hyperbolic_range_eV": 0.0, "absorption_of_a_small_sphere_in_water_um2_per_um3": {"400 to 700 nm": 18, "700 to 1350 nm": 3.9}, "mean_interband_ε2_from_800_to_2500_nm": 40}, "structure": {"cell": {"a": 5.565, "b": 16.69, "c": 7.832}, "sites": [["La", "4k", 0, 0, 0.2579], ["La", "8n", 0, 0.3379, 0.253], ["In", "2b", 0.5, 0, 0], ["In", "4i", 0, 0.1688, 0], ["In", "4j", 0, 0.1706, 0.5], ["Ga", "2c", 0.5, 0, 0.5]], "relaxed_in": "r²SCAN", "starting_structure": "a calculated one from the Alexandria database"}, "ground_state": {"method": "r²SCAN", "program": "dft", "energy_above_hull_meV_per_atom": 35, "magnetic_order": "none"}, "notes_on_the_results": {"notes": ["The free electrons' plasma energy is 2.98 eV (3.0 along a, 2.9 along b and 3.0 along c). The mean ε₁ first rises through zero at 0.44 eV, but with an ε₂ of 21 that is too damped to count as a plasmon. The lowest zero that is sharp, or has little loss, is the plasmon at 11.65 eV.", "Up to 8 eV, the mean ε₂ of the transitions between bands has local peaks of 55 at 1.0 eV, 6.8 at 4.7 eV and 7.4 at 5.7 eV. It is already over 1 at 0.3 eV, the lowest energy that is looked at, so no onset is given. A clear window, in which it stays under 1 just above the plasmon, is looked for only where the plasmon lies under 5 eV.", "Between 0.5 and 5 eV, a small sphere of it in water absorbs with its most prominent peak at 4.10 eV, where its cross-section for each volume is 91 μm² per μm³ and ε is −2.7 + 4.6i. The sphere's plasmon needs ε₁ near −3.5 and a small ε₂."]}, "run_times": {"this_property": ["r²SCAN single point with independent-particle optics (12 atoms, 162 k-points, 243 bands, k·p interpolation between the k-points): 5.8 min on 4 vCPUs (AMD EPYC)."]}}